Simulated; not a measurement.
{"formula": "Li(NH3)BH4", "space_group": "Pnma", "property": "infrared spectrum", "method": {"name": "r²SCAN+rVV10, from the harmonic vibrations at Γ and the Born charges, with the response to a field in r²SCAN", "program": "dft", "known_error": "In our tests of r²SCAN on 200 measured infrared and Raman lines of 41 crystals, half of the frequencies were within 1.6% and nine in ten within 7%, soft ones worst, but no intensity was compared with a measurement."}, "notes": ["By symmetry, the optical modes are 18Ag + 12B1g + 18B2g + 12B3g, seen in Raman spectra alone; 17B1u + 11B2u + 17B3u, seen in infrared spectra alone; and 12Au, seen in neither.", "Only a few kinds of bond are examined in naming a mode's motion, so it may also stretch others.", "The lines are at their harmonic, transverse frequencies, and a negative one is imaginary. Stability away from Γ wasn't calculated. Intensities are areas, averaged over directions and for a mole of the formula as it's written. A relative one has the largest as 100, and is null where symmetry forbids the line. Brackets give the direction of the field that is absorbed. Only the main shares of the kinetic energy are given.", "Harmonic stretches of bonds to H lie several per cent above the real ones.", "The remaining notes are on the crystal's structure and ground state.", "The gap in r²SCAN+rVV10 is typically 20 to 30% too narrow, by our tests."], "structure": {"cell": {"a": 5.673, "b": 4.392, "c": 14.001}, "sites": [["Li", "4c", 0.1235, 0.25, 0.0737], ["B", "4c", 0.0785, 0.25, 0.8998], ["N", "4c", 0.4235, 0.25, 0.15], ["H", "4c", 0.2629, 0.25, 0.9454], ["H", "4c", 0.3876, 0.25, 0.2212], ["H", "4c", 0.408, 0.25, 0.5459], ["H", "8d", 0.0291, 0.0666, 0.3616], ["H", "8d", 0.0714, 0.0261, 0.8487]], "relaxed_in": "r²SCAN+rVV10", "starting_structure": "a calculated one from the Materials Project"}, "values": {"infrared_active_lines": 45, "strongest_line_cm-1": null, "as_calculated_for_the_unstable_structure": {"strongest_line_cm-1": 2429, "its_intensity_km_per_mol": 519, "total_intensity_km_per_mol": 2722, "highest_polar_longitudinal_frequency_cm-1": 3551, "lines": [{"frequency_cm-1": -97, "symmetry": "B2u (∥ b)", "relative_intensity": 1, "raman_active": false, "kinetic_energy": "H 94%", "motion": "turns NH₃ groups"}, {"frequency_cm-1": -97, "symmetry": "B1g", "relative_intensity": null, "raman_active": true, "kinetic_energy": "H 94%", "motion": "turns NH₃ groups"}, {"frequency_cm-1": -91, "symmetry": "Au", "relative_intensity": null, "raman_active": false, "kinetic_energy": "H 98%", "motion": "turns NH₃ groups"}, {"frequency_cm-1": -89, "symmetry": "B3g", "relative_intensity": null, "raman_active": true, "kinetic_energy": "H 100%", "motion": "turns NH₃ groups"}, {"frequency_cm-1": 22, "symmetry": "Au", "relative_intensity": null, "raman_active": false, "kinetic_energy": "B 30%, Li 26%, N 25%"}, {"frequency_cm-1": 23, "symmetry": "B1u (∥ c)", "relative_intensity": 0, "raman_active": false, "kinetic_energy": "N 36%, B 28%, Li 18%"}, {"frequency_cm-1": 60, "symmetry": "Ag", "relative_intensity": null, "raman_active": true, "kinetic_energy": "N 45%, B 25%, H 20%"}, {"frequency_cm-1": 64, "symmetry": "B2g", "relative_intensity": null, "raman_active": true, "kinetic_energy": "N 44%, B 24%, H 19%"}, {"frequency_cm-1": 78, "symmetry": "B1g", "relative_intensity": null, "raman_active": true, "kinetic_energy": "N 66%, H 33%", "motion": "shifts NH₃ groups"}, {"frequency_cm-1": 86, "symmetry": "B3g", "relative_intensity": null, "raman_active": true, "kinetic_energy": "N 61%, H 21%", "motion": "shifts NH₃ groups"}, {"frequency_cm-1": 98, "symmetry": "B2u (∥ b)", "relative_intensity": 0, "raman_active": false, "kinetic_energy": "H 41%, N 27%, Li 21%"}, {"frequency_cm-1": 106, "symmetry": "B3u (∥ a)", "relative_intensity": 0, "raman_active": false, "kinetic_energy": "N 34%, B 29%, Li 19%"}, {"frequency_cm-1": 118, "symmetry": "Au", "relative_intensity": null, "raman_active": false, "kinetic_energy": "N 46%, H 32%", "motion": "shifts NH₃ groups"}, {"frequency_cm-1": 125, "symmetry": "B1g", "relative_intensity": null, "raman_active": true, "kinetic_energy": "Li 53%, H 29%, B 18%"}, {"frequency_cm-1": 126, "symmetry": "Ag", "relative_intensity": null, "raman_active": true, "kinetic_energy": "N 65%, H 19%", "motion": "shifts NH₃ groups"}, {"frequency_cm-1": 128, "symmetry": "B2g", "relative_intensity": null, "raman_active": true, "kinetic_energy": "N 63%, H 23%", "motion": "shifts NH₃ groups"}, {"frequency_cm-1": 135, "symmetry": "B3g", "relative_intensity": null, "raman_active": true, "kinetic_energy": "Li 44%, H 33%"}, {"frequency_cm-1": 142, "symmetry": "B3u (∥ a)", "relative_intensity": 0, "raman_active": false, "kinetic_energy": "N 40%, H 25%, B 22%"}, {"frequency_cm-1": 160, "symmetry": "B1u (∥ c)", "relative_intensity": 2, "raman_active": false, "kinetic_energy": "N 37%, H 29%, B 22%"}, {"frequency_cm-1": 193, "symmetry": "B2g", "relative_intensity": null, "raman_active": true, "kinetic_energy": "B 28%, N 27%, H 25%"}, {"frequency_cm-1": 193, "symmetry": "Ag", "relative_intensity": null, "raman_active": true, "kinetic_energy": "B 32%, H 30%, N 22%"}, {"frequency_cm-1": 226, "symmetry": "Au", "relative_intensity": null, "raman_active": false, "kinetic_energy": "Li 43%, B 30%, H 26%"}, {"frequency_cm-1": 227, "symmetry": "B2u (∥ b)", "relative_intensity": 33, "raman_active": false, "kinetic_energy": "Li 41%, B 29%, H 26%"}, {"frequency_cm-1": 237, "symmetry": "B3u (∥ a)", "relative_intensity": 11, "raman_active": false, "kinetic_energy": "B 46%, N 28%, H 22%", "motion": "shifts BH₄ groups"}, {"frequency_cm-1": 238, "symmetry": "B3g", "relative_intensity": null, "raman_active": true, "kinetic_energy": "H 92%", "motion": "turns BH₄ groups"}, {"frequency_cm-1": 239, "symmetry": "B1u (∥ c)", "relative_intensity": 1, "raman_active": false, "kinetic_energy": "B 45%, N 28%, H 21%", "motion": "shifts BH₄ groups"}, {"frequency_cm-1": 243, "symmetry": "B1g", "relative_intensity": null, "raman_active": true, "kinetic_energy": "H 91%", "motion": "turns BH₄ groups"}, {"frequency_cm-1": 256, "symmetry": "Au", "relative_intensity": null, "raman_active": false, "kinetic_energy": "H 98%", "motion": "turns BH₄ groups"}, {"frequency_cm-1": 262, "symmetry": "B2u (∥ b)", "relative_intensity": 2, "raman_active": false, "kinetic_energy": "H 95%", "motion": "turns BH₄ groups"}, {"frequency_cm-1": 263, "symmetry": "Ag", "relative_intensity": null, "raman_active": true, "kinetic_energy": "B 47%, Li 29%, H 19%", "motion": "shifts BH₄ groups"}, {"frequency_cm-1": 265, "symmetry": "B2g", "relative_intensity": null, "raman_active": true, "kinetic_energy": "Li 41%, B 37%, H 18%"}, {"frequency_cm-1": 281, "symmetry": "B2g", "relative_intensity": null, "raman_active": true, "kinetic_energy": "B 58%, H 23%, Li 17%", "motion": "shifts BH₄ groups"}, {"frequency_cm-1": 289, "symmetry": "Ag", "relative_intensity": null, "raman_active": true, "kinetic_energy": "B 43%, Li 31%, H 21%", "motion": "shifts BH₄ groups"}, {"frequency_cm-1": 290, "symmetry": "B3g", "relative_intensity": null, "raman_active": true, "kinetic_energy": "B 54%, H 23%, Li 22%", "motion": "shifts BH₄ groups"}, {"frequency_cm-1": 291, "symmetry": "B1g", "relative_intensity": null, "raman_active": true, "kinetic_energy": "B 53%, H 25%, Li 20%", "motion": "shifts BH₄ groups"}, {"frequency_cm-1": 344, "symmetry": "B1u (∥ c)", "relative_intensity": 9, "raman_active": false, "kinetic_energy": "Li 48%, B 26%, H 23%"}, {"frequency_cm-1": 352, "symmetry": "B3u (∥ a)", "relative_intensity": 0, "raman_active": false, "kinetic_energy": "Li 40%, H 35%, B 21%"}, {"frequency_cm-1": 425, "symmetry": "B2u (∥ b)", "relative_intensity": 24, "raman_active": false, "kinetic_energy": "H 80%", "motion": "turns NH₃ groups"}, {"frequency_cm-1": 431, "symmetry": "B1g", "relative_intensity": null, "raman_active": true, "kinetic_energy": "H 78%", "motion": "turns NH₃ groups"}, {"frequency_cm-1": 433, "symmetry": "Au", "relative_intensity": null, "raman_active": false, "kinetic_energy": "H 86%", "motion": "turns NH₃ groups"}, {"frequency_cm-1": 439, "symmetry": "B3g", "relative_intensity": null, "raman_active": true, "kinetic_energy": "H 81%", "motion": "turns NH₃ groups"}, {"frequency_cm-1": 445, "symmetry": "B2u (∥ b)", "relative_intensity": 10, "raman_active": false, "kinetic_energy": "H 85%", "motion": "turns BH₄ groups"}, {"frequency_cm-1": 445, "symmetry": "Au", "relative_intensity": null, "raman_active": false, "kinetic_energy": "H 82%", "motion": "turns BH₄ groups"}, {"frequency_cm-1": 446, "symmetry": "B3u (∥ a)", "relative_intensity": 2, "raman_active": false, "kinetic_energy": "H 88%", "motion": "turns BH₄ groups"}, {"frequency_cm-1": 449, "symmetry": "B1u (∥ c)", "relative_intensity": 0, "raman_active": false, "kinetic_energy": "H 91%", "motion": "turns BH₄ groups"}, {"frequency_cm-1": 469, "symmetry": "Ag", "relative_intensity": null, "raman_active": true, "kinetic_energy": "H 84%", "motion": "turns NH₃ groups"}, {"frequency_cm-1": 479, "symmetry": "B3u (∥ a)", "relative_intensity": 19, "raman_active": false, "kinetic_energy": "H 45%, Li 40%"}, {"frequency_cm-1": 479, "symmetry": "B2g", "relative_intensity": null, "raman_active": true, "kinetic_energy": "H 83%", "motion": "turns BH₄ groups"}, {"frequency_cm-1": 482, "symmetry": "B1g", "relative_intensity": null, "raman_active": true, "kinetic_energy": "H 90%", "motion": "turns BH₄ groups"}, {"frequency_cm-1": 482, "symmetry": "B3g", "relative_intensity": null, "raman_active": true, "kinetic_energy": "H 90%", "motion": "turns BH₄ groups"}, {"frequency_cm-1": 491, "symmetry": "B1u (∥ c)", "relative_intensity": 0, "raman_active": false, "kinetic_energy": "Li 57%, H 26%, N 17%"}, {"frequency_cm-1": 493, "symmetry": "Ag", "relative_intensity": null, "raman_active": true, "kinetic_energy": "H 70%, Li 25%"}, {"frequency_cm-1": 503, "symmetry": "Ag", "relative_intensity": null, "raman_active": true, "kinetic_energy": "Li 69%, H 16%"}, {"frequency_cm-1": 505, "symmetry": "B2g", "relative_intensity": null, "raman_active": true, "kinetic_energy": "Li 70%, N 15%"}, {"frequency_cm-1": 514, "symmetry": "B1u (∥ c)", "relative_intensity": 26, "raman_active": false, "kinetic_energy": "H 53%, Li 33%", "motion": "turns NH₃ groups"}, {"frequency_cm-1": 517, "symmetry": "B2g", "relative_intensity": null, "raman_active": true, "kinetic_energy": "H 72%, Li 19%", "motion": "turns NH₃ groups"}, {"frequency_cm-1": 535, "symmetry": "B3u (∥ a)", "relative_intensity": 0, "raman_active": false, "kinetic_energy": "Li 57%, H 28%"}, {"frequency_cm-1": 1100, "symmetry": "B1u (∥ c)", "relative_intensity": 2, "raman_active": false, "kinetic_energy": "H 85%, B 15%", "motion": "bends BH₄ groups"}, {"frequency_cm-1": 1100, "symmetry": "Ag", "relative_intensity": null, "raman_active": true, "kinetic_energy": "H 84%", "motion": "bends BH₄ groups"}, {"frequency_cm-1": 1100, "symmetry": "B2u (∥ b)", "relative_intensity": 10, "raman_active": false, "kinetic_energy": "H 84%, B 16%", "motion": "bends BH₄ groups"}, {"frequency_cm-1": 1100, "symmetry": "Au", "relative_intensity": null, "raman_active": false, "kinetic_energy": "H 83%, B 17%", "motion": "bends BH₄ groups"}, {"frequency_cm-1": 1100, "symmetry": "B3u (∥ a)", "relative_intensity": 2, "raman_active": false, "kinetic_energy": "H 85%", "motion": "bends BH₄ groups"}, {"frequency_cm-1": 1101, "symmetry": "B2g", "relative_intensity": null, "raman_active": true, "kinetic_energy": "H 84%", "motion": "bends BH₄ groups"}, {"frequency_cm-1": 1104, "symmetry": "B1g", "relative_intensity": null, "raman_active": true, "kinetic_energy": "H 84%, B 16%", "motion": "bends BH₄ groups"}, {"frequency_cm-1": 1104, "symmetry": "B3g", "relative_intensity": null, "raman_active": true, "kinetic_energy": "H 84%, B 16%", "motion": "bends BH₄ groups"}, {"frequency_cm-1": 1192, "symmetry": "B3u (∥ a)", "relative_intensity": 37, "raman_active": false, "kinetic_energy": "H 85%", "motion": "bends NH₃ groups"}, {"frequency_cm-1": 1196, "symmetry": "Ag", "relative_intensity": null, "raman_active": true, "kinetic_energy": "H 86%", "motion": "bends NH₃ groups"}, {"frequency_cm-1": 1212, "symmetry": "B2g", "relative_intensity": null, "raman_active": true, "kinetic_energy": "H 87%", "motion": "bends BH₄ groups"}, {"frequency_cm-1": 1213, "symmetry": "B1u (∥ c)", "relative_intensity": 10, "raman_active": false, "kinetic_energy": "H 86%", "motion": "bends BH₄ groups"}, {"frequency_cm-1": 1217, "symmetry": "Ag", "relative_intensity": null, "raman_active": true, "kinetic_energy": "H 87%", "motion": "bends BH₄ groups"}, {"frequency_cm-1": 1222, "symmetry": "B3u (∥ a)", "relative_intensity": 0, "raman_active": false, "kinetic_energy": "H 87%", "motion": "bends BH₄ groups"}, {"frequency_cm-1": 1236, "symmetry": "B1u (∥ c)", "relative_intensity": 11, "raman_active": false, "kinetic_energy": "H 85%", "motion": "bends NH₃ groups"}, {"frequency_cm-1": 1245, "symmetry": "B2g", "relative_intensity": null, "raman_active": true, "kinetic_energy": "H 86%", "motion": "bends NH₃ groups"}, {"frequency_cm-1": 1271, "symmetry": "Au", "relative_intensity": null, "raman_active": false, "kinetic_energy": "H 99%", "motion": "bends BH₄ groups"}, {"frequency_cm-1": 1271, "symmetry": "B2u (∥ b)", "relative_intensity": 4, "raman_active": false, "kinetic_energy": "H 99%", "motion": "bends BH₄ groups"}, {"frequency_cm-1": 1273, "symmetry": "B3g", "relative_intensity": null, "raman_active": true, "kinetic_energy": "H 99%", "motion": "bends BH₄ groups"}, {"frequency_cm-1": 1273, "symmetry": "B1g", "relative_intensity": null, "raman_active": true, "kinetic_energy": "H 99%", "motion": "bends BH₄ groups"}, {"frequency_cm-1": 1309, "symmetry": "B1u (∥ c)", "relative_intensity": 2, "raman_active": false, "kinetic_energy": "H 99%", "motion": "bends BH₄ groups"}, {"frequency_cm-1": 1310, "symmetry": "B3u (∥ a)", "relative_intensity": 0, "raman_active": false, "kinetic_energy": "H 99%", "motion": "bends BH₄ groups"}, {"frequency_cm-1": 1318, "symmetry": "Ag", "relative_intensity": null, "raman_active": true, "kinetic_energy": "H 99%", "motion": "bends BH₄ groups"}, {"frequency_cm-1": 1319, "symmetry": "B2g", "relative_intensity": null, "raman_active": true, "kinetic_energy": "H 99%", "motion": "bends BH₄ groups"}, {"frequency_cm-1": 1625, "symmetry": "Au", "relative_intensity": null, "raman_active": false, "kinetic_energy": "H 95%", "motion": "bends NH₃ groups"}, {"frequency_cm-1": 1627, "symmetry": "B3g", "relative_intensity": null, "raman_active": true, "kinetic_energy": "H 95%", "motion": "bends NH₃ groups"}, {"frequency_cm-1": 1636, "symmetry": "B2u (∥ b)", "relative_intensity": 7, "raman_active": false, "kinetic_energy": "H 95%", "motion": "bends NH₃ groups"}, {"frequency_cm-1": 1638, "symmetry": "B1g", "relative_intensity": null, "raman_active": true, "kinetic_energy": "H 95%", "motion": "bends NH₃ groups"}, {"frequency_cm-1": 1671, "symmetry": "Ag", "relative_intensity": null, "raman_active": true, "kinetic_energy": "H 95%", "motion": "bends NH₃ groups"}, {"frequency_cm-1": 1673, "symmetry": "B3u (∥ a)", "relative_intensity": 8, "raman_active": false, "kinetic_energy": "H 95%", "motion": "bends NH₃ groups"}, {"frequency_cm-1": 1679, "symmetry": "B1u (∥ c)", "relative_intensity": 6, "raman_active": false, "kinetic_energy": "H 95%", "motion": "bends NH₃ groups"}, {"frequency_cm-1": 1679, "symmetry": "B2g", "relative_intensity": null, "raman_active": true, "kinetic_energy": "H 95%", "motion": "bends NH₃ groups"}, {"frequency_cm-1": 2331, "symmetry": "Ag", "relative_intensity": null, "raman_active": true, "kinetic_energy": "H 97%", "motion": "stretches B–H"}, {"frequency_cm-1": 2332, "symmetry": "B2g", "relative_intensity": null, "raman_active": true, "kinetic_energy": "H 97%", "motion": "stretches B–H"}, {"frequency_cm-1": 2333, "symmetry": "B1u (∥ c)", "relative_intensity": 21, "raman_active": false, "kinetic_energy": "H 97%", "motion": "stretches B–H"}, {"frequency_cm-1": 2338, "symmetry": "B3u (∥ a)", "relative_intensity": 2, "raman_active": false, "kinetic_energy": "H 98%", "motion": "stretches B–H"}, {"frequency_cm-1": 2367, "symmetry": "Ag", "relative_intensity": null, "raman_active": true, "kinetic_energy": "H 91%", "motion": "stretches B–H antisymmetrically"}, {"frequency_cm-1": 2368, "symmetry": "B2g", "relative_intensity": null, "raman_active": true, "kinetic_energy": "H 91%", "motion": "stretches B–H antisymmetrically"}, {"frequency_cm-1": 2375, "symmetry": "B3u (∥ a)", "relative_intensity": 56, "raman_active": false, "kinetic_energy": "H 91%", "motion": "stretches B–H antisymmetrically"}, {"frequency_cm-1": 2376, "symmetry": "B1u (∥ c)", "relative_intensity": 0, "raman_active": false, "kinetic_energy": "H 91%", "motion": "stretches B–H antisymmetrically"}, {"frequency_cm-1": 2428, "symmetry": "B3g", "relative_intensity": null, "raman_active": true, "kinetic_energy": "H 90%", "motion": "stretches B–H antisymmetrically"}, {"frequency_cm-1": 2428, "symmetry": "Au", "relative_intensity": null, "raman_active": false, "kinetic_energy": "H 90%", "motion": "stretches B–H antisymmetrically"}, {"frequency_cm-1": 2429, "symmetry": "B1g", "relative_intensity": null, "raman_active": true, "kinetic_energy": "H 90%", "motion": "stretches B–H antisymmetrically"}, {"frequency_cm-1": 2429, "symmetry": "B2u (∥ b)", "relative_intensity": 100, "raman_active": false, "kinetic_energy": "H 90%", "motion": "stretches B–H antisymmetrically"}, {"frequency_cm-1": 2439, "symmetry": "B1u (∥ c)", "relative_intensity": 47, "raman_active": false, "kinetic_energy": "H 93%", "motion": "stretches B–H"}, {"frequency_cm-1": 2448, "symmetry": "Ag", "relative_intensity": null, "raman_active": true, "kinetic_energy": "H 92%", "motion": "stretches B–H"}, {"frequency_cm-1": 2450, "symmetry": "B3u (∥ a)", "relative_intensity": 2, "raman_active": false, "kinetic_energy": "H 92%", "motion": "stretches B–H antisymmetrically"}, {"frequency_cm-1": 2451, "symmetry": "B2g", "relative_intensity": null, "raman_active": true, "kinetic_energy": "H 92%", "motion": "stretches B–H"}, {"frequency_cm-1": 3437, "symmetry": "Ag", "relative_intensity": null, "raman_active": true, "kinetic_energy": "H 98%", "motion": "stretches N–H symmetrically"}, {"frequency_cm-1": 3437, "symmetry": "B3u (∥ a)", "relative_intensity": 10, "raman_active": false, "kinetic_energy": "H 98%", "motion": "stretches N–H symmetrically"}, {"frequency_cm-1": 3440, "symmetry": "B2g", "relative_intensity": null, "raman_active": true, "kinetic_energy": "H 98%", "motion": "stretches N–H symmetrically"}, {"frequency_cm-1": 3440, "symmetry": "B1u (∥ c)", "relative_intensity": 0, "raman_active": false, "kinetic_energy": "H 98%", "motion": "stretches N–H symmetrically"}, {"frequency_cm-1": 3531, "symmetry": "B1g", "relative_intensity": null, "raman_active": true, "kinetic_energy": "H 92%", "motion": "stretches N–H antisymmetrically"}, {"frequency_cm-1": 3531, "symmetry": "B2u (∥ b)", "relative_intensity": 19, "raman_active": false, "kinetic_energy": "H 92%", "motion": "stretches N–H antisymmetrically"}, {"frequency_cm-1": 3532, "symmetry": "B3g", "relative_intensity": null, "raman_active": true, "kinetic_energy": "H 92%", "motion": "stretches N–H antisymmetrically"}, {"frequency_cm-1": 3532, "symmetry": "Au", "relative_intensity": null, "raman_active": false, "kinetic_energy": "H 92%", "motion": "stretches N–H antisymmetrically"}, {"frequency_cm-1": 3545, "symmetry": "Ag", "relative_intensity": null, "raman_active": true, "kinetic_energy": "H 92%", "motion": "stretches N–H antisymmetrically"}, {"frequency_cm-1": 3545, "symmetry": "B3u (∥ a)", "relative_intensity": 9, "raman_active": false, "kinetic_energy": "H 92%", "motion": "stretches N–H antisymmetrically"}, {"frequency_cm-1": 3548, "symmetry": "B1u (∥ c)", "relative_intensity": 18, "raman_active": false, "kinetic_energy": "H 92%", "motion": "stretches N–H antisymmetrically"}, {"frequency_cm-1": 3551, "symmetry": "B2g", "relative_intensity": null, "raman_active": true, "kinetic_energy": "H 92%", "motion": "stretches N–H antisymmetrically"}]}}, "ground_state": {"method": "r²SCAN+rVV10", "program": "dft", "energy_above_hull_meV_per_atom": 0, "magnetic_order": "none"}, "notes_on_the_results": {"notes": ["No line or strength counts as a value, since the structure is unstable.", "The Born charges, as means over directions and each element's atoms, are 0.94 for Li, 0.20 for B, −0.71 for N and −0.06 for H. A line's dipole needn't follow from the mean Born charges, since their principal values run from −0.63 to 0.35 for H.", "An imaginary frequency means that in r²SCAN+rVV10 the crystal would distort along that vibration. Moving the atoms along the vibration at 97i cm⁻¹ would lower the space group to Pna2_1."]}, "run_times": {"this_property": ["r²SCAN+rVV10 finite-difference Γ-point phonons with their ground state (40 atoms, 24 k-points): 78 s on 16 vCPUs (AMD EPYC).", "r²SCAN DFPT permittivity and Born charges with their ground state (40 atoms, 24 k-points, further k-points of its own for the field's response): 15 s on 4 vCPUs (Intel Xeon 6975P-C).", "Together these used 22 vCPU-minutes."]}}